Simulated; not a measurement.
{"formula": "Rb6Au2Br3Cl", "space_group": "C2/m", "property": "refractive index and optical absorption", "method": {"name": "r²SCAN+rVV10 by independent particles, moved to HSE06's gap, without excitons, local fields, phonons or spin–orbit coupling", "program": "dft", "known_error": "In our tests on 54 crystals with direct gaps over 1.2 eV, it missed the refractive index measured below the gap by 3% on average, while Abbe numbers were about a quarter too high, and absorption near the edge was often only half the measured."}, "notes": ["If p, d or f levels of Au form a band edge, spin–orbit coupling mixes them, which can shrink the spread between polarisations.", "The onsets share the error of HSE06's gap. In our tests on 150 semiconductors to which it gave 1 to 4 eV, HSE06 missed the measured gap by 0.3 eV on average, and was up to about 1 eV too narrow in ionic ones.", "Coordinates of k are in the reciprocal axes of the conventional cell.", "The remaining notes are on the crystal's structure and ground state.", "In our tests on compounds of Rh, Ir, Pd, Pt or Au with oxygen or a halogen, the gap in r²SCAN+rVV10 was typically 30 to 50% narrower than HSE06's, which may itself be too wide."], "caution": "Some of these results are doubtful; see the notes after them.", "structure": {"cell": {"a": 20.983, "b": 4.791, "c": 9.654, "beta": 103.57}, "sites": [["Rb", "4i", 0.1632, 0, 0.5833], ["Rb", "4i", 0.1657, 0, 0.0886], ["Rb", "4i", 0.4995, 0, 0.7406], ["Au", "4i", 0.3328, 0, 0.1626], ["Br", "2a", 0, 0, 0], ["Br", "4i", 0.3322, 0, 0.6619], ["Cl", "2c", 0, 0, 0.5]], "relaxed_in": "r²SCAN+rVV10", "starting_structure": "a calculated one from the Alexandria database"}, "values": {"refractive_index_at_long_wavelengths": 1.78, "electronic_permittivity": 3.18, "refractive_index_at_589_nm": 1.85, "refractive_index_at_589_nm_by_polarisation": {"at 36° from c": 1.84, "at 50° from a": 1.85, "along b": 1.87}, "birefringence_at_long_wavelengths": 0.014, "birefringence_at_589_nm": 0.028, "abbe_number": 14, "onset_of_direct_absorption_at_1_per_μm_eV": 3.91, "onset_above_band_gap_eV": 0.17, "onset_of_direct_absorption_at_10_per_μm_eV": 3.91, "direct_absorption_at_589_nm_per_μm": 0, "efficiency_of_an_ideal_solar_cell_0.5_μm_thick_by_direct_absorption_percent": 0.1}, "ground_state": {"method": "r²SCAN+rVV10", "program": "dft", "energy_above_hull_meV_per_atom": 45, "magnetic_order": "none"}, "notes_on_the_results": {"notes": ["Every transition is moved up by 0.27 eV, which makes the least direct gap 3.91 eV, as in HSE06. The band gap in HSE06 is 3.74 eV, and without phonons nothing is absorbed between the two.", "The transition across r²SCAN+rVV10's least direct gap, at a point near k = (0.42, 0.48, 0.4), is allowed: its Kane energy 2|p|²/m is 2.58 eV, as a mean over polarisations. Another strong transition lies only 0.12 eV higher, and isn't counted.", "Some polarisation reaches 1 per μm at 3.91 eV, and at 4.05 eV all of them do, a spread of 0.14 eV. The first polarisation lies along b and the last at 36° from c, 90° apart.", "Up to 11 eV, the mean ε₂, smoothed by 0.1 eV, has peaks of 3.5 at 4.4 eV, 5.1 at 5.1 eV, 2.4 at 6.0 eV and 2.0 at 8.3 eV.", "Spin–orbit coupling, which is left out, narrows the least direct gap by 0.06 eV, and may move the onsets by as much."]}, "run_times": {"this_property": ["HSE06 single point with band energies (12 atoms, 15 k-points, bands at 8 k-points): 36 s on 16 vCPUs (Intel Xeon).", "r²SCAN+rVV10 single point with independent-particle optics (12 atoms, 36 k-points, 139 bands, k·p interpolation between the k-points): 1.7 min on 4 vCPUs (Intel Xeon).", "r²SCAN+rVV10 single point with independent-particle optics (12 atoms, 36 k-points, 1 k-point for the optics, 37 empty bands): 60 s on 4 vCPUs (Intel Xeon).", "Together these used 20 vCPU-minutes."]}}